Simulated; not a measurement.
{"film": "amorphous Al₂O₃", "gas": "HBr", "bond": "Al–O", "reaction": "Al–O + HBr → Al–Br + H–O", "method": "Plane-wave PAW DFT in VASP 6.6.1, at Γ, in fixed periodic cells with one molecule and no spin. The learned potential PET-MAD, with D3(BJ), proposed paths from each bond's roomiest sides, chose the bonds that DFT repeats, and chose the optimiser's steps. r²SCAN+rVV10 converged every minimum and saddle on its own forces at 400 eV, and relaxed down both sides of each saddle. Vibrations, and the energies that an outcome or a doubt quotes, are also at those settings. The other energies are single points at those structures, at 600 eV and with harder PAW datasets for most non-metals, in r²SCAN+rVV10, r²SCAN, rev-vdW-DF2 and PBE0-D3(BJ), of which the last three may prefer other structures. The top and the products were also tried as a triplet and with opposed spins, in r²SCAN+rVV10.", "cells": "The film is modelled by 6 periodic cells, with no surface, which were chosen from 8 for a low energy and a wide gap. First the learned potential PET-MAD-S 1.6 quenched them from the melt at a median of about 60 K/ps, with springs to keep hot anions from pairing. r²SCAN, in an earlier build of our DFT code, then aged each by keeping whichever of over 100 local disturbances lowered it, and r²SCAN+rVV10 relaxed it to zero stress. This record uses 3 of them, with their atoms relaxed again in VASP.", "atoms_in_a_cell": {"Al": 44, "O": 66}, "check_against_measurements": "These reactions missed our check against the literature, which is thin, and covers only H₂O and H₂ at Si–O, Ge–O, Si–Si and Si–N. With zero-point energies, r²SCAN+rVV10's lowest energies of reaction were 0.5 to 1.6 eV under four measured enthalpies, in silica, a sodium silicate and amorphous silicon, with one sign right. That mean error of 1.1 eV, or 530% of their size, misses both our first mark of 35% and the looser 0.3 eV that replaced it. Looking afterwards, we found each measured value between our lowest and typical ones, so these quickly made cells' most strained bonds are probably weaker than those that such measurements see. Only two of three measured orders were right, as H₂ came out harder to free from silicon than from its nitride. Two barriers met their mark of 25% on average, which says little: H₂'s release from silicon was 36% too high, and SiO₂'s typical barrier for H₂O matched a value that a model only extrapolates from the growth of cracks.", "known_errors": "In 14 such reactions of small molecules, all four functionals put the top too low against CCSD(T), by 0.16 to 0.23 eV on average (12 to 18%). So their agreement doesn't bound the error, and a rate may be 10³ to 10⁴ times too high at 25 °C, though tunnelling would raise the true one. Their energies of reaction were 0.03 to 0.05 eV off (4 to 8%). At 26 bonds in films, none of them a sulphide or selenide, our second DFT code agreed in r²SCAN+rVV10 to about 0.01 eV (1 to 2%). So did a 2×2×2 mesh, but for In₂O₃ and silicon's Si–Si, where it was 0.05 to 0.08 eV higher (3 to 13%). The search can miss the molecule's lowest pose near a bond, which leaves a barrier too low. The rest is by the learned potential. In a cell twice as wide, tops moved by 0.05 eV on average (3%) and products by 0.08 eV (13%), mostly down. The choice of random bonds leaves a typical value unsure by about 0.2 eV (11% of a top, and 27% of an energy of reaction), and a lowest value depends on these cells' few most strained bonds. The search is less sure in a film with a metal. In three of six such cases, twice the effort found a top or products 0.3 to 0.4 eV lower (about half the lowest values' mean size). It moved medians by up to 0.4 eV (45% of their mean size) for H₂O, and by up to 1.9 eV (160%) for HBr in Al₂O₃, so a large molecule's typical values in a dense film mean little.", "definitions": "The molecule H–Y splits across one of the film's bonds M–X, to give M–Y and X–H. Here M is Al, X is O, and Y is the molecule's Br. At a metal, Y usually ends among several cations, of which M is only one and needn't be the nearest, so a film's different bonds can give much the same products. Energies over the free gas include the strain of making room in a cell of fixed volume, which a surface would spare, and which can outweigh the bonds' own energies in a dense film or for a large molecule. The molecule reacts alone, inside the film. A second molecule, a surface, a charge or a radical can lower the barrier greatly. Other reactions, as where H goes to an atom that isn't bonded to M, weren't searched, and may be easier or end lower. These products too may lie lower once they have moved further apart. The top is the path's highest saddle, and the barrier counts from the lowest minimum found before it, which is usually the intact molecule near the bond or bound to M. Its way through the film to that minimum isn't included, and may be the slower step. The potential also proposed other forms of the molecule and of the products near the path's two ends, and the ways between those and the path weren't followed. The energy of reaction is that of the products' lowest form found. Where the film relaxed lower once the gas was taken away, energies count from that. Rates are for one bond, by harmonic transition-state theory, with no tunnelling or back reaction. Only the molecule, M, X and X's own H vibrate, none more softly than 60 cm⁻¹. A prefactor goes with the barrier as given, and so holds the zero-point term. The rate at 1 bar is the rate once there times the chance that a molecule is there, in equilibrium with an ideal gas, and free energies have each gas at 1 bar. The film needn't last at these temperatures.", "search": "The cells have 610 such bonds. The potential searched 24 at random, and 24 more whose tops or products were their cell's lowest in a quicker look at the rest. At the random ones it found products that didn't last at 15, the molecule falling apart once it was put there at 5, the molecule splitting at another bond first at 3 and a saddle at 1. Those counts aren't DFT's.", "summary_eV": {"the lowest top over the free gas": {"note": "Of the 6 bonds studied, the molecule falls apart with no barrier once it's put there at 5. The lowest start with no barrier lies about 0.9 eV over the free gas, in r²SCAN+rVV10."}, "the barrier at the bond with the lowest top": {"note": "Of the 6 bonds studied, the molecule falls apart with no barrier once it's put there at 5."}, "the lowest energy of reaction": {"r²SCAN+rVV10": -0.29, "r²SCAN": 0.12, "rev-vdW-DF2": 0.08, "PBE0-D3(BJ)": -0.59, "note": "M and X stay bonded."}, "a typical top over the free gas": {"note": "Of the 3 typical bonds studied, the molecule falls apart with no barrier once it's put there at 2."}, "a typical barrier": {"note": "None is given at a metal, where it would mostly measure dragging a bound molecule from another cation to a crowded bond."}, "a typical energy of reaction": {"r²SCAN+rVV10": 2.45, "r²SCAN": 2.86, "rev-vdW-DF2": 2.7, "PBE0-D3(BJ)": 2.09, "note": "It's over 3 bonds. The potential found a path of this reaction's own at only 6 of 24 random bonds. M and X stay bonded at 2 of them."}}, "methods_agree_on": {"the sign of the lowest energy of reaction": false, "the sign of a typical energy of reaction": true, "the order of their energies of reaction": true}, "bonds": [{"cell": 1, "atoms_M_and_X": [29, 72], "chosen_for": "being typical", "outcome": "The path has 2 saddles. The molecule rests on another atom than M, and the barrier includes its move from there, where it may split more easily. M and X stay bonded in the products.", "over_the_free_gas_and_the_bare_film_eV": {"before the top": {"r²SCAN+rVV10": 1.63, "r²SCAN": 2.07, "rev-vdW-DF2": 1.73, "PBE0-D3(BJ)": 1.42}, "top": {"r²SCAN+rVV10": 2.76, "r²SCAN": 3.19, "rev-vdW-DF2": 2.9, "PBE0-D3(BJ)": 2.55}, "products": {"r²SCAN+rVV10": 1.12, "r²SCAN": 1.54, "rev-vdW-DF2": 1.42, "PBE0-D3(BJ)": 0.85}}, "barrier_eV": {"r²SCAN+rVV10": 1.13, "r²SCAN": 1.12, "rev-vdW-DF2": 1.18, "PBE0-D3(BJ)": 1.13}, "r²SCAN+rVV10": {"zero-point_energies_to_add_eV": {"before the top": 0.09, "top": 0.01, "products": 0.18}, "top's_imaginary_wavenumber_with_the_rest_of_the_film_held_per_cm": 876, "each_step's_start,_saddle_and_end_over_the_path's_start,_at_the_search's_settings,_eV": [[-0.26, 0.87, 0.01], [0.01, 0.7, -0.75]], "bare_film": {"M's_neighbours_Å": "O 1.74, O 1.76, O 1.78, O 1.83", "X's_neighbours_Å": "Al 1.74, Al 1.75, Al 1.88", "angles_at_X_from_M_degrees": [114, 116], "distances_Å": {"M–X": 1.74}, "Bader_charges": {"M": 2.48, "X": -1.67}, "gap_at_Γ_eV": {"r²SCAN+rVV10": 4.46, "PBE0-D3(BJ)": 6.4}}, "before the top": {"distances_Å": {"M–X": 1.74, "M–Y": 3.27, "Y–H": 1.44, "X–H": 3.89}, "Bader_charges": {"M": 2.48, "X": -1.67, "Y": -0.16, "H": 0.16}, "Y's_neighbours_Å": "H 1.44, Al 2.62, Al 3.07", "other_bonds_changed": {"made": {"Al–Br(Y)": 1, "Al–O": 1}}, "gap_at_Γ_eV": {"r²SCAN+rVV10": 4.25, "PBE0-D3(BJ)": 6.06}}, "top": {"distances_Å": {"M–X": 1.75, "M–Y": 2.9, "Y–H": 1.71, "X–H": 2.71}, "Bader_charges": {"M": 2.48, "X": -1.66, "Y": -0.46, "H": 0.33}, "other_bonds_changed": {"made": {"Al–O": 1}}, "gap_at_Γ_eV": {"r²SCAN+rVV10": 3.63, "PBE0-D3(BJ)": 5.38}}, "products": {"distances_Å": {"M–X": 1.86, "M–Y": 2.46, "Y–H": 4.5, "X–H": 0.98}, "Bader_charges": {"M": 2.48, "X": -1.52, "Y": -0.78, "H": 0.63}, "Y's_neighbours_Å": "Al 2.46, Al 2.55", "other_bonds_changed": {"made": {"Al–Br(Y)": 1, "Al–O": 1}, "parted": {"Al–O": 1}}, "gap_at_Γ_eV": {"r²SCAN+rVV10": 3.94, "PBE0-D3(BJ)": 5.66}}, "atoms_about_M_at_the_top_Å": "Al(M) 0.00 0.00 0.00; O -0.13 -1.14 -1.31; O(X) 0.36 -0.52 1.63; O 1.47 0.99 -0.30; O -1.89 -0.12 0.17; H(H) -0.95 1.80 1.13; Al -1.91 -1.21 -1.48; Al 1.80 -1.54 1.65; Br(Y) -0.42 2.87 -0.10; O -1.52 1.19 2.23; Al 0.07 0.67 3.05; O 1.13 -2.88 0.79; Al -2.67 -0.27 1.90; O 1.67 1.40 2.60; Al -3.35 0.99 -0.40; O -3.04 2.62 0.39; O -0.17 -0.83 4.08; O 2.54 -1.29 3.23; Al -2.45 2.88 2.08; O -0.81 3.52 2.75; O 1.06 5.24 -0.68", "rates": {"25 °C": {"log10_prefactor_per_s": 14.0, "log10_rate_once_there_per_s": -5.0, "log10_rate_at_1_bar_per_s": -42.0, "its_range_over_the_methods": [-49.2, -38.4], "free_energy_of_reaction_eV": 1.77}, "400 °C": {"log10_prefactor_per_s": 13.5, "log10_rate_once_there_per_s": 5.1, "log10_rate_at_1_bar_per_s": -15.9, "its_range_over_the_methods": [-19.1, -14.3], "free_energy_of_reaction_eV": 2.39}, "900 °C": {"log10_prefactor_per_s": 13.4, "log10_rate_once_there_per_s": 8.5, "log10_rate_at_1_bar_per_s": -6.9, "its_range_over_the_methods": [-8.7, -5.9], "free_energy_of_reaction_eV": 3.18}}}, "doubts": ["Some of these results are doubtful; see the notes after them."], "notes_on_the_results": {"doubts": ["The path's stretches weren't all joined by saddles' own descents, so it may have a further hump."]}}, {"cell": 1, "atoms_M_and_X": [42, 63], "chosen_for": "being typical", "outcome": "Once put beside the bond, the molecule falls apart with no barrier. It was let go from a structure that the potential had relaxed with the molecule held together, which is no minimum, and which r²SCAN+rVV10 at 400 eV puts about 3.7 eV over the free gas. M and X stay bonded in the products.", "over_the_free_gas_and_the_bare_film_eV": {"products": {"r²SCAN+rVV10": 3.04, "r²SCAN": 3.44, "rev-vdW-DF2": 3.28, "PBE0-D3(BJ)": 2.65}}, "r²SCAN+rVV10": {"zero-point_energies_to_add_eV": {"products": 0.16}, "bare_film": {"M's_neighbours_Å": "O 1.81, O 1.82, O 1.85, O 1.88, O 1.91", "X's_neighbours_Å": "Al 1.78, Al 1.90, Al 1.91, Al 2.30", "angles_at_X_from_M_degrees": [91, 92, 156], "distances_Å": {"M–X": 1.91}, "Bader_charges": {"M": 2.5, "X": -1.68}, "gap_at_Γ_eV": {"r²SCAN+rVV10": 4.46, "PBE0-D3(BJ)": 6.4}}, "products": {"distances_Å": {"M–X": 2.33, "M–Y": 2.39, "Y–H": 1.9, "X–H": 1.01}, "Bader_charges": {"M": 2.48, "X": -1.55, "Y": -0.75, "H": 0.6}, "Y's_neighbours_Å": "Al 2.39, Al 2.64, Al 2.92", "other_bonds_changed": {"made": {"Al–Br(Y)": 1}, "parted": {"Al–O": 1}}, "gap_at_Γ_eV": {"r²SCAN+rVV10": 3.85, "PBE0-D3(BJ)": 5.58}}, "atoms_about_M_in_the_products_Å": "Al(M) 0.00 0.00 0.00; O -1.26 0.31 1.24; O 1.06 -1.42 0.35; O -1.28 -0.91 -0.91; O 1.45 1.15 0.27; H(H) 0.42 0.52 -2.02; O(X) 0.90 -0.36 -2.12; Br(Y) -0.60 1.93 -1.28; Al -2.49 -0.81 0.41; Al 2.30 -1.29 -1.13; Al 0.90 -1.73 2.11; Al -1.10 -1.51 -2.63; Al 2.70 1.72 -1.02; O 3.42 0.04 -0.76; O 0.19 -2.76 -2.24; O -1.94 0.17 -3.26; Al 1.85 0.04 -3.59; O 2.59 1.59 -2.88; O 3.04 -1.18 -2.96; Al 0.67 4.40 -0.37; O -3.19 2.46 -2.06; O 0.57 1.18 -4.33; Al -2.40 3.86 -1.11; O -0.74 4.54 -1.39", "rates": {"25 °C": {"free_energy_of_reaction_eV": 3.67}, "400 °C": {"free_energy_of_reaction_eV": 4.3}, "900 °C": {"free_energy_of_reaction_eV": 5.11}}}}, {"cell": 2, "atoms_M_and_X": [38, 97], "chosen_for": "being typical", "outcome": "Once put beside the bond, the molecule falls apart with no barrier. It was let go from a structure that the potential had relaxed with the molecule held together, which is no minimum, and which r²SCAN+rVV10 at 400 eV puts about 4.8 eV over the free gas.", "over_the_free_gas_and_the_bare_film_eV": {"products": {"r²SCAN+rVV10": 3.19, "r²SCAN": 3.6, "rev-vdW-DF2": 3.4, "PBE0-D3(BJ)": 2.76}}, "r²SCAN+rVV10": {"zero-point_energies_to_add_eV": {"products": 0.18}, "bare_film": {"M's_neighbours_Å": "O 1.74, O 1.79, O 1.82, O 1.83", "X's_neighbours_Å": "Al 1.79, Al 1.80, Al 1.89", "angles_at_X_from_M_degrees": [125, 134], "distances_Å": {"M–X": 1.79}, "Bader_charges": {"M": 2.49, "X": -1.67}, "gap_at_Γ_eV": {"r²SCAN+rVV10": 4.36, "PBE0-D3(BJ)": 6.29}}, "products": {"distances_Å": {"M–X": 2.5, "M–Y": 2.36, "Y–H": 2.49, "X–H": 0.98}, "Bader_charges": {"M": 2.46, "X": -1.54, "Y": -0.79, "H": 0.65}, "Y's_neighbours_Å": "Al 2.36, Al 2.39, Al 2.52", "other_bonds_changed": {"made": {"Al–O": 3, "Al–Br(Y)": 2}, "parted": {"Al–O": 2}}, "gap_at_Γ_eV": {"r²SCAN+rVV10": 3.97, "PBE0-D3(BJ)": 5.72}}, "atoms_about_M_in_the_products_Å": "Al(M) 0.00 0.00 0.00; O -0.73 0.87 -1.27; O -0.56 -1.45 0.86; O 0.26 1.32 1.31; Br(Y) 2.25 -0.32 0.66; O(X) 0.77 -1.84 -1.51; Al -0.19 0.29 2.75; H(H) 1.71 -1.87 -1.22; O 0.96 -0.99 2.96; Al 2.16 2.11 1.33; O 2.91 0.78 -1.85; O -0.40 -0.62 -3.57; Al -0.05 -3.50 -1.36; Al 0.71 -1.98 -3.41; O 2.23 -2.99 1.50; Al 3.89 -0.48 -1.07; O 3.74 1.94 0.53; O 3.48 -2.27 -0.88; O 2.49 -1.38 -3.57; O 1.22 -4.46 -0.71; O -0.20 -3.53 -3.07; Al 2.85 -3.89 -0.15; O 4.36 -1.14 2.21", "rates": {"25 °C": {"free_energy_of_reaction_eV": 3.85}, "400 °C": {"free_energy_of_reaction_eV": 4.49}, "900 °C": {"free_energy_of_reaction_eV": 5.32}}}}, {"cell": 3, "atoms_M_and_X": [17, 50], "chosen_for": "low products", "outcome": "Once put beside the bond, the molecule falls apart with no barrier. It was let go from a structure that the potential had relaxed with the molecule held together, which is no minimum, and which r²SCAN+rVV10 at 400 eV puts about 1.1 eV over the free gas. M and X stay bonded in the products.", "over_the_free_gas_and_the_bare_film_eV": {"products": {"r²SCAN+rVV10": -0.29, "r²SCAN": 0.12, "rev-vdW-DF2": 0.08, "PBE0-D3(BJ)": -0.59}}, "r²SCAN+rVV10": {"zero-point_energies_to_add_eV": {"products": 0.17}, "bare_film": {"M's_neighbours_Å": "O 1.72, O 1.75, O 1.79, O 1.79", "X's_neighbours_Å": "Al 1.72, Al 1.83, Al 1.97", "angles_at_X_from_M_degrees": [127, 148], "distances_Å": {"M–X": 1.72}, "Bader_charges": {"M": 2.48, "X": -1.66}, "gap_at_Γ_eV": {"r²SCAN+rVV10": 4.31, "PBE0-D3(BJ)": 6.23}}, "products": {"distances_Å": {"M–X": 1.75, "M–Y": 2.78, "Y–H": 3.07, "X–H": 0.97}, "Bader_charges": {"M": 2.49, "X": -1.51, "Y": -0.8, "H": 0.64}, "Y's_neighbours_Å": "Al 2.59, Al 2.66, Al 2.78", "other_bonds_changed": {"made": {"Al–Br(Y)": 2, "Al–O": 1}, "parted": {"Al–O(X)": 1}}, "gap_at_Γ_eV": {"r²SCAN+rVV10": 4.16, "PBE0-D3(BJ)": 5.8}}, "atoms_about_M_in_the_products_Å": "Al(M) 0.00 0.00 0.00; O 1.56 -0.79 -0.01; O -1.21 0.06 1.26; O(X) -0.14 1.51 -0.87; O -1.11 -0.94 -1.07; H(H) -0.82 2.00 -0.38; Al -2.38 -1.37 0.17; Br(Y) 1.22 1.65 1.87; Al 2.24 -0.80 1.71; O 0.70 -1.41 2.48; O 2.41 1.51 -1.64; Al 1.06 2.81 -1.53; O -2.23 2.67 1.43; O -2.67 2.25 -1.60; O -0.14 3.89 -0.41; O 0.27 2.42 -3.16; Al -1.45 2.61 -2.88; Al -1.23 4.01 1.00; O 3.02 3.28 0.18; O 3.21 -0.12 3.14; Al -0.10 2.91 3.71; O -0.17 4.18 2.41", "rates": {"25 °C": {"free_energy_of_reaction_eV": 0.35}, "400 °C": {"free_energy_of_reaction_eV": 0.96}, "900 °C": {"free_energy_of_reaction_eV": 1.74}}}}, {"cell": 3, "atoms_M_and_X": [37, 101], "chosen_for": "a low top", "outcome": "Once put beside the bond, the molecule falls apart with no barrier. It was let go from a structure that the potential had relaxed with the molecule held together, which is no minimum, and which r²SCAN+rVV10 at 400 eV puts about 1.0 eV over the free gas. M and X stay bonded in the products.", "over_the_free_gas_and_the_bare_film_eV": {"products": {"r²SCAN+rVV10": -0.08, "r²SCAN": 0.34, "rev-vdW-DF2": 0.15, "PBE0-D3(BJ)": -0.35}}, "r²SCAN+rVV10": {"zero-point_energies_to_add_eV": {"products": 0.16}, "bare_film": {"M's_neighbours_Å": "O 1.81, O 1.83, O 1.83, O 1.88, O 2.08", "X's_neighbours_Å": "Al 1.79, Al 1.81, Al 1.88", "angles_at_X_from_M_degrees": [94, 131], "distances_Å": {"M–X": 1.88}, "Bader_charges": {"M": 2.51, "X": -1.67}, "gap_at_Γ_eV": {"r²SCAN+rVV10": 4.31, "PBE0-D3(BJ)": 6.23}}, "products": {"distances_Å": {"M–X": 2.29, "M–Y": 2.64, "Y–H": 2.33, "X–H": 0.98}, "Bader_charges": {"M": 2.5, "X": -1.53, "Y": -0.79, "H": 0.64}, "Y's_neighbours_Å": "Al 2.64, Al 2.71, Al 2.71, Al 3.06", "other_bonds_changed": {"made": {"Al–Br(Y)": 2, "Al–O": 1}}, "gap_at_Γ_eV": {"r²SCAN+rVV10": 4.3, "PBE0-D3(BJ)": 6.14}}, "atoms_about_M_in_the_products_Å": "Al(M) 0.00 0.00 0.00; O -0.73 0.07 -1.65; O -1.43 -0.55 0.97; O 0.90 -1.59 0.02; O 1.50 1.07 -0.73; O(X) 1.08 0.94 1.79; H(H) 0.58 1.79 1.77; Br(Y) -1.00 2.43 0.18; Al 2.59 0.96 0.64; Al -2.29 0.98 -1.69; O 3.17 -0.56 1.23; O 0.09 -1.16 3.31; O -3.40 0.84 -0.32; Al 1.07 0.23 3.53; O 1.07 4.11 -1.18; O 3.66 2.24 1.07; O 2.76 -0.10 3.80; O 0.34 1.51 4.50; O -0.76 3.56 3.15; Al -2.29 3.65 2.23; O 2.15 3.79 2.92; O -2.33 4.90 0.93", "rates": {"25 °C": {"free_energy_of_reaction_eV": 0.54}, "400 °C": {"free_energy_of_reaction_eV": 1.14}, "900 °C": {"free_energy_of_reaction_eV": 1.92}}}}, {"cell": 3, "atoms_M_and_X": [41, 69], "chosen_for": "a low top", "outcome": "Once put beside the bond, the molecule falls apart with no barrier. It was let go from a structure that the potential had relaxed with the molecule held together, which is no minimum, and which r²SCAN+rVV10 at 400 eV puts about 0.9 eV over the free gas. M and X stay bonded in the products.", "over_the_free_gas_and_the_bare_film_eV": {"products": {"r²SCAN+rVV10": 0.17, "r²SCAN": 0.59, "rev-vdW-DF2": 0.37, "PBE0-D3(BJ)": -0.09}}, "r²SCAN+rVV10": {"zero-point_energies_to_add_eV": {"products": 0.16}, "bare_film": {"M's_neighbours_Å": "O 1.76, O 1.77, O 1.77, O 1.77", "X's_neighbours_Å": "Al 1.77, Al 1.80, Al 2.00", "angles_at_X_from_M_degrees": [91, 138], "distances_Å": {"M–X": 1.77}, "Bader_charges": {"M": 2.49, "X": -1.66}, "gap_at_Γ_eV": {"r²SCAN+rVV10": 4.31, "PBE0-D3(BJ)": 6.23}}, "products": {"distances_Å": {"M–X": 1.85, "M–Y": 2.62, "Y–H": 2.39, "X–H": 0.98}, "Bader_charges": {"M": 2.5, "X": -1.51, "Y": -0.79, "H": 0.62}, "Y's_neighbours_Å": "Al 2.62, Al 2.66, Al 2.72", "other_bonds_changed": {"made": {"Al–Br(Y)": 2, "Al–O": 1}}, "gap_at_Γ_eV": {"r²SCAN+rVV10": 4.36, "PBE0-D3(BJ)": 6.04}}, "atoms_about_M_in_the_products_Å": "Al(M) 0.00 0.00 0.00; O -0.10 1.23 -1.27; O -1.09 0.96 1.02; O 1.44 -0.21 1.03; O(X) -0.53 -1.71 0.46; H(H) 0.07 -2.25 -0.08; Br(Y) 1.23 -1.27 -1.94; Al -1.49 2.55 0.43; Al 1.16 -1.43 2.36; Al -1.52 -2.55 1.79; O -1.80 -1.15 2.80; O 0.01 -2.86 2.72; O -1.12 -2.95 -2.51; O -2.53 -3.11 -0.55; Al -1.05 -4.10 -1.09; O 0.79 -4.29 -1.15; O 3.21 0.32 -3.36; Al 0.02 -2.77 -3.86; Al 2.31 -3.71 -2.02; O -0.75 -4.71 0.69; O 1.58 -3.65 -3.73", "rates": {"25 °C": {"free_energy_of_reaction_eV": 0.8}, "400 °C": {"free_energy_of_reaction_eV": 1.41}, "900 °C": {"free_energy_of_reaction_eV": 2.19}}}}], "run_times": ["r²SCAN+rVV10 relaxation of the film alone, in VASP, 3 runs (110 atoms): 119 to 205 s each on 16 vCPUs (AMD EPYC, Intel Xeon).", "a search for the reaction's paths with the learned potential PET-MAD and D3(BJ), 3 runs (112 atoms): 8,827 to 10,345 s each on 8 vCPUs (AMD EPYC, Intel Xeon).", "r²SCAN+rVV10 search for the saddle and its two sides, in VASP, with the learned potential PET-MAD choosing the steps, 6 runs (112 atoms): 289 to 8,072 s each on 16 vCPUs (AMD EPYC, Intel Xeon).", "r²SCAN+rVV10 relaxation of the products, in VASP, with the learned potential PET-MAD choosing the steps, 6 runs (112 atoms): 124 to 249 s each on 16 vCPUs (AMD EPYC, Intel Xeon).", "single points in r²SCAN+rVV10, then rev-vdW-DF2, then r²SCAN, then PBE0-D3(BJ), in VASP, 12 runs (2 to 112 atoms): 338 to 1,519 s each on 16 vCPUs (AMD EPYC, Intel Xeon).", "r²SCAN+rVV10 vibrations of the reacting atoms, by finite differences, in VASP, 14 runs (110 to 112 atoms): 412 to 1,017 s each on 16 vCPUs (AMD EPYC, Intel Xeon).", "r²SCAN+rVV10 single points with no spin, opposed spins and as a triplet, in VASP, 7 runs (112 atoms): 354 to 559 s each on 16 vCPUs (AMD EPYC, Intel Xeon).", "r²SCAN+rVV10 relaxation of the film once the gas is taken out, in VASP, with the learned potential PET-MAD choosing the steps, 6 runs (110 atoms): 230 to 396 s each on 16 vCPUs (AMD EPYC, Intel Xeon).", "r²SCAN+rVV10 relaxation and vibrations of the free gas, in VASP (2 atoms): 370 s on 16 vCPUs (AMD EPYC)."]}